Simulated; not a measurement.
{"formula": "Sr2ScGaS5", "space_group": "Cmc2_1", "property": "point defect", "of": {"defect": "Ga vacancy"}, "method": {"name": "r²SCAN supercell at one k-point, searched from several starting structures in PBEsol, corrected for its size, and set against HSE06's band edges", "program": "VASP 6.6.1, with our DFT code for the band edges and the permittivity, and pydefect 0.10.1 for the correction", "known_error": "This sort of defect wasn't checked systematically, but donors' levels deeper than 0.1 eV were 0.4 eV from measured ones on average, and anion vacancies' 0.6 eV, and localised holes were up to 0.8 eV too deep; formation energies were 0.5 eV off for Schottky and Frenkel pairs, nearly all in halides, and a like calculation of neutral oxygen vacancies was 0.8 eV off."}, "notes": ["Charges from +3 to −3 were calculated, in a supercell of 54 atoms whose images lie 10.5 Å apart. There, at one mean-value k-point, away from Γ, VASP relaxed 45 defect structures with PBEsol, and then, with r²SCAN, the best at each charge that the defect held. A relaxation stops, often at its first step in the second functional, once it is predicted to gain under 4 meV more in the first or 8 meV in the second, and that gain is counted. One that runs out of steps may have up to 50 meV left. The size correction (after Kumagai and Oba) uses a static permittivity of 12.9 to 14.4 by axis.", "The remaining notes are on the crystal's structure and ground state.", "The gap in r²SCAN is typically 20 to 30% too narrow, by our tests."], "caution": "Some of these results are doubtful; see the notes after them.", "structure": {"cell": {"a": 3.861, "b": 17.436, "c": 12.265}, "sites": [["Sr", "4a", 0, 0.1177, 0], ["Sr", "4a", 0, 0.1299, 0.3634], ["Sc", "4a", 0, 0.2101, 0.6566], ["Ga", "4a", 0, 0.4404, 0.2476], ["S", "4a", 0, 0.0502, 0.6421], ["S", "4a", 0, 0.2919, 0.0191], ["S", "4a", 0, 0.3131, 0.3046], ["S", "4a", 0, 0.3509, 0.678], ["S", "4a", 0, 0.4989, 0.9062]], "relaxed_in": "r²SCAN", "starting_structure": "a calculated one from the Alexandria database"}, "values": {"host_band_gap_eV": 2.93, "stable_charges": [3, 2, 1, -1, -2, -3], "transition_levels": [{"charges": "+3/+2", "above_valence_band_eV": 0.23, "below_conduction_band_eV": 2.71}, {"charges": "+2/+1", "above_valence_band_eV": 0.36, "below_conduction_band_eV": 2.57}, {"charges": "+1/-1", "above_valence_band_eV": 1.25, "below_conduction_band_eV": 1.68}, {"charges": "-1/-2", "above_valence_band_eV": null, "below_conduction_band_eV": null}, {"charges": "-2/-3", "above_valence_band_eV": 1.94, "below_conduction_band_eV": 0.99, "kind": "hole localised at the defect"}], "formation_energy_with_fermi_level_at_valence_band_top_eV": {"+3": -0.2, "+2": 0.03, "+1": 0.39, "0": 1.96, "-1": 2.9, "-2": 4.58, "-3": 6.52}, "formation_energy_with_fermi_level_in_mid_gap_eV": 1.43, "growth_for_these_energies": {"favours_the_defect": "most", "chemical_potentials_from_elements_at_0_K_eV": {"Ga": -2.36}, "in_equilibrium_with": ["the phases into which the crystal would decompose, in its place", "elemental S", "solid SrS from the Materials Project", "solid SrGa₂S₄ from the Materials Project"]}, "opposite_growth": {"chemical_potentials_from_elements_at_0_K_eV": {"Ga": 0.0}, "in_equilibrium_with": ["the phases into which the crystal would decompose, in its place", "elemental Ga"], "adds_to_formation_energy_eV": 2.36}, "unpaired_electrons": {"+3": 0, "+2": 1, "+1": 0, "-1": 0, "-2": 1, "-3": 0}, "capture_of_a_carrier": {"charge_before": 0, "captures": "hole", "zero_phonon_line_eV": 1.57, "relaxation_energy_eV": 1.38, "mean_phonon_energy_meV": 13, "huang_rhys_factor": 102.1, "classical_barrier_to_nonradiative_capture_eV": 0.01, "emission_peak_if_radiative_eV": null, "emission_width_at_300_K_eV": null}}, "ground_state": {"method": "r²SCAN", "program": "our DFT code", "energy_above_hull_meV_per_atom": 13, "magnetic_order": "none"}, "notes_on_the_results": {"notes": ["Aligned by the mean electrostatic potential, HSE06's valence-band top lies 0.39 eV below r²SCAN's, and its conduction-band bottom 0.26 eV above r²SCAN's, whose gap is 2.29 eV with the supercell's settings. Unless it is said below, a deep level stays put while those edges move, so its depth changes by that edge's shift.", "The level (+1/−1) takes more than one electron at once (negative U), and there the charge 0 lies 0.32 eV higher. The level (−1/−2) isn't settled, since if the localised hole comes out too deep, it comes out too near the valence band. The crossing (−1/−3) doesn't depend on that, and lies 1.81 eV above the valence-band top. At the level (−2/−3) the hole is localised on a single S (one with 4 Sr neighbours). Its energy is taken from the orbital that it empties, in the distorted cell with that orbital filled, since r²SCAN would spread it out, and moves with the valence-band top from r²SCAN to HSE06.", "At a charge of −3, its 4 nearest S (at first 2.22 to 2.33 Å away) move about 0.15 Å outwards. At a charge of −1, its 4 nearest S (at first 2.22 to 2.33 Å away) move by up to 0.2 Å outwards and 0.6 Å inwards, and two S have formed a bond of 2.10 Å. At a charge of +1, one S atom nearby moves 1.9 Å, into the empty site, and then has 2 S at 2.05 to 2.09 Å. At a charge of +2, with one unpaired electron and 76% of the atoms' spin on two S, one S atom nearby moves 2.2 Å, into the empty site, and then has 2 S at 2.06 to 2.09 Å. At a charge of +3, one S atom nearby moves 1.9 Å towards the site, and then has 2 S at 2.05 to 2.07 Å, while one other S atom moves 1.8 Å towards the site, and 4 atoms have between them formed 3 S–S bonds of 2.05 to 2.07 Å. At a charge of −2 the defect has the localised hole. 74% of its orbital is on one S. The S's 4 bonds to Sr, of 2.87 Å, lengthen by 0.12 Å.", "These energies put the crystal 13 meV per atom above its competing phases of other formulas, which is within the functional's error, so it is taken as level with them, which narrows the chemical potentials' range or fixes them.", "At a charge of 0 the defect can capture a hole from the valence-band top, which frees 1.57 eV. The atoms then move, by 5.4 amu^½ Å in mass-weighted distance, and give 1.38 eV to phonons, so the emission peaks at 0.20 eV. Of that relaxation, 0.14 eV is the correction for the cell's size, mostly for the ions' polarisation beyond it. The motion and its forces are only those within the cell. By the forces that set off that motion, the phonons' mean energy is 13 meV, and so the Huang–Rhys factor is 102. That makes the band 0.32 eV wide at half its height in the cold, and 0.63 eV at 300 K. The two states' parabolas cross 0.01 eV up, which is the classical barrier to capture without light. Any error in HSE06's gap passes into these energies. This capture is at the level (+1/0), 1.57 eV above the valence-band top and 1.36 eV below the conduction-band bottom. That isn't among the levels above, since the state at a charge of 0 misses being stable by 0.32 eV where it comes nearest. In that state, with one unpaired electron and 83% of the atoms' spin on two S, one S atom nearby moves 1.6 Å towards the site, and then has 1 S at 2.03 Å. Stiff modes rule the phonons' mean energy, so the Huang–Rhys factor is a lower bound. By these energies so much of what the capture frees goes to phonons that it would hardly give light, so its peak and width are only for information. The hole is taken from its band's edge, though by this method it first traps itself in this crystal, by 0.15 eV, which would lower the zero-phonon line by as much. In our tests in GaN, this method's emission peaks were 0.15 to 0.9 eV too low.", "At a charge of −1 or above, the vacancy's holes can bond the anions around it in many ways. So further starting structures brought those anions together, or moved one towards the empty site. The most promising new structures, if any, were also relaxed in r²SCAN, and count where it finds them clearly lower. A still lower one isn't ruled out. That near the valence-band top, and at so high a charge, (+3/+2) may not lie in the gap at all, given the error of the correction for the cell's size.", "By this method a hole also traps itself in the perfect crystal, by 0.15 eV, so no more than the rest of its depth binds it to the defect.", "These numbers aren't settled, and are only for information. Counted from the valence-band top, the runs put the level (−1/−2) at 1.69 eV.", "With the Fermi level less than 0.07 eV above the valence-band top, or less than 0.76 eV below the conduction-band bottom, its energy is below zero, so it would form until it had pushed the Fermi level back.", "The size correction reaches 1.6 eV, so the energy at a charge of −3 is less sure. The level (+3/+2) lies inside r²SCAN's own valence band, and would leave the gap if it moved with that edge to HSE06's. The level (+2/+1) lies inside r²SCAN's own valence band, and would leave the gap if it moved with that edge to HSE06's. By this method, the last hole at a charge of +3 is bound hardly more deeply, if at all, than one that traps itself in the perfect crystal, which gains 0.15 eV with its self-interaction avoided. So it may belong or pass to the host, and that charge may not be stable. The charges +2 and −2 are stable by 0.13 eV at most, which is within this method's error, so they may not all be stable. Only the nearest neighbours are listed, so longer bonds may be left out. HSE06 often makes so wide a gap too narrow, by a few tenths of an eV or, in the widest, by over 2 eV, so levels may lie further from one edge or both than is given, and one just inside the true gap may be missed. The edges' error also passes into the formation energies of charged states, and of those with a shallow or localised carrier."]}, "run_times": {"this_property": ["Our DFT code, r²SCAN single point (18 atoms, 24 k-points): 8 s on 4 vCPUs (AMD EPYC).", "Our DFT code, HSE06 single point (18 atoms, 24 k-points): 2.7 min on 16 vCPUs (Intel Xeon).", "Our DFT code, r²SCAN single point with band energies (18 atoms, 81 k-points, bands at 4 k-points): 87 s on 4 vCPUs (Intel Xeon).", "Our DFT code, r²SCAN DFPT Γ-point phonons, permittivity and Born charges with their ground state (18 atoms, 40 k-points, further k-points of its own for the field's response): 88 s on 16 vCPUs (AMD EPYC).", "pydefect, finite-size charge corrections, 56 runs: 1 to 5 s each on 4 vCPUs, summing to 2.1 min.", "Its runs, timed or not, include those on the perfect crystal, and any on an element, but not those behind its hull of competing phases."]}}